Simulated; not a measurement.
{"formula": "KTaO3", "space_group": "Pm-3m", "property": "relaxed structure and ground state", "method": {"name": "rVV10", "program": "VASP 6.6.1", "in_general": "The crystal is relaxed with density functional theory in VASP, a plane-wave PAW code, using rVV10, a nonlocal van der Waals functional, with spin. DFT starts from a learned potential's guess (PET-MAD or PET-OMat) where that lies near the starting structure, and from the starting structure too where the guess goes far. A few collinear magnetic orders are tried wherever a moment survives, and the relaxation keeps the starting symmetry unless such an order lowers it. All this is at 0 K, for perfectly ordered crystals, without zero-point energy, spin–orbit coupling or a Hubbard U. VASP gives the energies, forces and stresses, and our own optimiser moves the atoms and the cell, with the stress corrected for the finite cutoff."}, "structure": {"cell": {"a": 4.036}, "sites": [["K", "1a", 0, 0, 0], ["Ta", "1b", 0.5, 0.5, 0.5], ["O", "3c", 0, 0.5, 0.5]], "relaxed_in": "rVV10", "starting_structure": "a measured one from the Crystallography Open Database", "before_relaxation": {"space_group": "Pm-3m", "cell": {"a": 3.988}, "sites": [["K", "1a", 0, 0, 0], ["Ta", "1b", 0.5, 0.5, 0.5], ["O", "3c", 0, 0.5, 0.5]]}}, "values": {"volume_Å3_per_atom": 13.15, "density_g_per_cm3": 6.77, "formation_energy_eV_per_atom": -2.895, "band_gap_eV": 2.15, "least_direct_gap_eV": 2.78, "magnetic_order": "none"}, "measured": ["Measured at 298 K: a = 3.988 Å (Zhurova et al., Acta Crystallographica B, 2000; COD 2102087). The relaxed volume is 3.6% larger."], "notes_on_the_results": {"notes": ["Relaxed KTaO₃: space group Pm-3m, 5 atoms in the primitive cell, 13.15 Å³ per atom, 6.77 g/cm³", "Neighbours: K has 12 O at 2.85 Å [KO₁₂ cuboctahedron]. Ta has 6 O at 2.02 Å [TaO₆ octahedron]. O has 2 Ta at 2.02 Å (180° apart) and 4 K at 2.85 Å. The shortest K–Ta distance is 3.50 Å.", "Formation energy: −2.895 eV per atom, from bcc K (space group Im-3m), bcc Ta (space group Im-3m) and O₂ molecules.", "Magnetism: no moments survive from a start with parallel spins.", "Band gap (rVV10): 2.15 eV, indirect, from R to Γ. The least direct gap is 2.78 eV, at Γ."]}, "run_times": {"this_calculation": ["VASP, rVV10 single point, 2 runs (5 atoms): 18 s (5×5×5 k-mesh, spin-polarised, light settings) and 23 s (500 k-points) on 16 vCPUs (Intel Xeon).", "The learned potential PET-OMat, finite-difference Hessian to precondition DFT's relaxation (5 atoms): 14 s on 4 vCPUs (AMD EPYC).", "VASP, rVV10 relaxation (5 atoms, 5×5×5 k-mesh, 3 steps): 22 s on 16 vCPUs (AMD EPYC).", "VASP, rVV10 single point with band energies (5 atoms, 128 k-points, bands at 49 k-points): 27 s on 16 vCPUs (Intel Xeon).", "Together these used 25 vCPU-minutes."]}}